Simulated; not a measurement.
{"formula": "Cs2Pt", "space_group": "P6_3/mmc", "property": "Seebeck coefficient against doping and temperature", "of": {"carriers": "electrons"}, "method": {"name": "Boltzmann equation at a constant relaxation time, on HSE06's bands with spin–orbit coupling, as our own script fitted them to its levels and r²SCAN's", "program": "The DFT code and BoltzTraP2 26.3.1", "known_error": "In our only tests with gaps over 1 eV in r²SCAN, on three oxides and TiCoSb, whose gaps reach 2.2 eV, it fell short of all 14 measured coefficients, typically by a third."}, "notes": ["BoltzTraP2 interpolated the bands from 365 k-points that symmetry leaves distinct, and misses further points near the edges by about 3 meV.", "In an intermetallic compound of a transition metal, HSE06 can make the gap far too wide.", "Each mass is that of one parabolic band with as many electrons and the same conductivity or Seebeck coefficient.", "The values without an axis are for grains of all orientations side by side.", "While one sign of carrier conducts, the coefficient depends on how the relaxation time changes with energy, and not on its length. The second set of values has scattering in proportion to the density of states, which in doped crystals missed measurements by more, nearly always falling short, and sometimes had the wrong sign.", "The highest power factor is sought among the dopings of 10¹⁷ to 10²¹ per cm³ that give the coefficient the carriers' own sign, and leave the Fermi level within 0.5 eV of the gap.", "Doping only moves the Fermi level in the static crystal's bands, which is crude at 10²¹ per cm³. Phonon drag and polarons are left out, and whether the crystal can be so doped or so heated isn't calculated.", "The remaining notes are on the crystal's structure and ground state.", "A real form can lie above another if it is made at high pressure or temperature. DFT can also misrank two forms, as r²SCAN puts rutile above anatase, and hcp Co above bcc.", "In an intermetallic compound, boride, carbide or silicide of a transition metal, the gap in r²SCAN can be too wide as well as too narrow.", "With spin–orbit coupling a gap in r²SCAN is usually too narrow, so it needn't be nearer the real one than the gap without."], "structure": {"cell": {"a": 5.776, "c": 7.898}, "sites": [["Cs", "2a", 0, 0, 0], ["Cs", "2c", "1/3", "2/3", 0.25], ["Pt", "2d", "1/3", "2/3", 0.75]], "relaxed_in": "r²SCAN", "starting_structure": "a calculated one from the Materials Project"}, "values": {"net_doping_per_cm3": [1e+18, 1e+19, 1e+20, 1e+21], "seebeck_coefficient_microvolt_per_K": {"300 K": [-666, -468, -270, -90], "600 K": [-734, -536, -338, -146], "900 K": [-770, -572, -374, -178]}, "seebeck_coefficient_with_scattering_by_density_of_states_microvolt_per_K": {"300 K": [-640, -443, -248, -67], "600 K": [-705, -507, -309, -116], "900 K": [-742, -544, -346, -151]}, "seebeck_coefficient_by_axis_microvolt_per_K": {"a": {"300 K": [-669, -471, -274, -96], "600 K": [-742, -544, -346, -155], "900 K": [-780, -581, -383, -187]}, "c": {"300 K": [-664, -466, -268, -87], "600 K": [-730, -531, -333, -140], "900 K": [-764, -566, -368, -171]}}, "conductivity_over_relaxation_time_1e18_per_ohm_m_s": {"300 K": [0.052, 0.52, 5.2, 48], "600 K": [0.047, 0.47, 4.7, 44], "900 K": [0.042, 0.42, 4.2, 39]}, "conductivity_over_relaxation_time_by_axis_1e18_per_ohm_m_s": {"a": {"300 K": [0.028, 0.28, 2.8, 27], "600 K": [0.026, 0.26, 2.6, 26], "900 K": [0.025, 0.25, 2.4, 23]}, "c": {"300 K": [0.1, 1.0, 9.9, 91], "600 K": [0.089, 0.89, 8.8, 81], "900 K": [0.077, 0.77, 7.6, 70]}}, "fermi_level_above_the_conduction_band_bottom_eV": {"300 K": [-0.14, -0.08, -0.02, 0.08], "600 K": [-0.33, -0.21, -0.09, 0.06], "900 K": [-0.54, -0.36, -0.18, 0.03]}, "conductivity_mass_in_electron_masses": {"300 K": [0.54, 0.54, 0.55, 0.59], "600 K": [0.6, 0.6, 0.6, 0.64], "900 K": [0.67, 0.67, 0.68, 0.72]}, "seebeck_mass_in_electron_masses": {"300 K": [3.8, 3.8, 3.7, 3.2], "600 K": [3.2, 3.2, 3.2, 2.9], "900 K": [2.8, 2.8, 2.8, 2.6]}, "highest_power_factor_over_relaxation_time_1e10_W_per_m_K2_s": {"300 K": 49, "600 K": 96, "900 K": 120}, "doping_at_that_power_factor_per_cm3": {"300 K": 4e+20, "600 K": 7e+20, "900 K": 1e+21}, "seebeck_coefficient_at_that_power_factor_microvolt_per_K": {"300 K": -165, "600 K": -171, "900 K": -181}, "gap_of_these_bands_eV": 2.17}, "ground_state": {"method": "r²SCAN", "program": "dft", "energy_above_hull_meV_per_atom": 66, "magnetic_order": "none"}, "notes_on_the_results": {"notes": ["The bands are r²SCAN's, corrected by a fit to HSE06's own levels at 50 k-points. Near the edges the fit misses a point that is left out of it by about 9 meV, on average.", "The bands have a gap of 2.17 eV, against a gap of 1.59 eV in r²SCAN with spin–orbit coupling.", "Within 0.3 eV of their bottom, the conduction bands have minima at a point near k = (0.28, 0, 0.46) (12 valleys), at Γ (one valley, 0.05 eV higher), at M (3 valleys, 0.08 eV higher) and at Γ (one valley, 0.20 eV higher). Here k is in the reciprocal axes of the conventional cell. Valleys with a barrier of under 15 meV between them count as one.", "The remaining notes are on the crystal's structure and ground state.", "Another structure of this formula, one from our own calculations in space group Pnma, lies 35 meV per atom below the crystal."]}, "run_times": {"this_property": ["r²SCAN+SOC single point with band energies, 4 runs (6 atoms, 48 k-points): from 8 s (bands at 24 k-points) to 22 s (bands at 116 k-points) on 16 vCPUs (AMD EPYC), summing to 67 s.", "r²SCAN+SOC single point with band energies, 4 runs (6 atoms, 48 k-points): from 9 s (bands at 7 k-points) to 20 s (bands at 22 k-points) on 4 vCPUs (AMD EPYC), summing to 60 s.", "Gaussian-process model of a hybrid's correction to the bands, 4 runs: 3 to 4 s each on 4 vCPUs (AMD EPYC), summing to 14 s.", "HSE06+SOC single point with band energies, 3 runs (6 atoms, 48 k-points, light settings): from 92 s to 2.0 min (both of those: bands at 12 k-points) on 16 vCPUs (AMD EPYC), summing to 5.4 min.", "BoltzTraP2, band interpolation and Boltzmann transport (6 atoms, 16 bands, 365 irreducible k-points): 25 s on 4 vCPUs (AMD EPYC).", "BoltzTraP2, band interpolation and search for valleys (6 atoms, 16 bands, 365 irreducible k-points): 18 s on 4 vCPUs (AMD EPYC).", "Together these used 1.9 vCPU-hours."]}}